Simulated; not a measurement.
{"formula": "CdGa2SnAs4", "space_group": "I-42m", "property": "a calculation that gave no result", "of": {"calculation": "a search for hops in a learned potential", "settings": {"ion": "As", "by": "interstitial"}}, "method": {"name": "a search for hops in a learned potential, for the crystal as relaxed in r²SCAN+rVV10", "program": "UPET 0.3.1, and the DFT code"}, "notes": ["The remaining notes are on the crystal's structure and ground state.", "The ground state's two gaps alone don't show whether spin–orbit coupling has inverted the bands.", "With spin–orbit coupling a gap in r²SCAN+rVV10 is usually too narrow, unless the bands are inverted, so it needn't be nearer the real one than the gap without."], "caution": "The crystal's structure or ground state is in some doubt; see the notes after the results.", "structure": {"cell": {"a": 5.852, "c": 11.732}, "sites": [["Cd", "2a", 0, 0, 0], ["Ga", "4d", 0, 0.5, 0.25], ["Sn", "2b", 0, 0, 0.5], ["As", "8i", 0.2502, 0.2502, 0.1346]], "relaxed_in": "r²SCAN+rVV10", "starting_structure": "a calculated one from the Alexandria database"}, "ground_state": {"method": "r²SCAN+rVV10", "program": "dft", "energy_above_hull_meV_per_atom": 24, "magnetic_order": "none"}, "notes_on_the_results": {"notes": ["No barrier is given for interstitial As, since the learned potential PET-MAD lets the extra As bond to another, as a neutral atom would and an ion wouldn't, so it may have missed the ion's own hops. So DFT had no sound path to calculate. The search ran in the learned potential PET-MAD, in a supercell of 64 atoms that repeats every 11.7 Å, with the crystal's lattice held. The interstitial and its saddles were then relaxed again in a cell of 320 atoms (21.9 Å), whose energies are given. The potential has no notion of charge. The interstitial can rest in several forms. Form A is at (0.08, 0.70, 0.18), with 1 Ga at 2.32 Å and 2 As at 2.41 to 2.48 Å (1 atom of Ga has moved 1.0 Å). Form B, which is 0.06 eV higher, is a pair of As atoms 2.40 Å apart that share one As site. Form C, which is 0.05 eV higher, is at (0.19, 0.62, 0.20), with 1 Ga at 2.31 Å and 2 As at 2.42 to 2.46 Å (1 atom of Ga has moved 1.0 Å). Form D, which is 0.31 eV higher, is a pair of As atoms 2.38 Å apart that share one As site. Energies are counted from the interstitial's lowest form. The interstitial's lowest hops are one from form A to form D, in which 2 atoms move together, by 1.42 and 1.40 Å, with its saddle at 0.44 eV; one from form A to form B, in which 2 atoms move together, by 1.62 and 1.36 Å, at 0.46 eV; one from form C to form B, in which 2 atoms move together, by 1.98 and 1.31 Å, at 0.46 eV; one from form A to form C, of 0.87 Å, at 0.49 eV; one from form C to form C, of 2.19 Å, at 0.57 eV. Of 40 candidate hops, 27 were followed to a saddle, and 9 of those proved to be several hops in a row. The search dropped 8 of the 40 beforehand, for lying over about 5 eV halfway or for sliding to another resting place. As the potential relaxes them, without DFT, the hops that it followed to a saddle cross the crystal along ⟨110⟩ at 0.49 eV. That figure doesn't count as a value. Every barrier, place, length and energy here, but the perfect crystal's, comes from structures that the learned potential relaxed and DFT didn't. In the supercell the potential has 0.47 eV for the saddle that limits its own easiest path, and on the same structures, with no atom moved, a second potential, PET-OMat, has 0.29 eV.", "The remaining notes are on the crystal's structure and ground state.", "In r²SCAN+rVV10, a gap as narrow as this crystal's is often half the real one, or less."]}, "run_times": {"this_calculation": ["The learned potential PET-MAD, relaxations and nudged elastic bands for an interstitial's hops, then single points of the smaller cell in PET-OMat (65 atoms, at least 27 paths, minima and saddles relaxed again with 321 atoms): 2.2 h on 16 vCPUs (Intel Xeon)."]}}